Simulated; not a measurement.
{"reaction": "IrBr3 + H2 → IrHBr2 + HBr", "what": "Exchange of Br in iridium tribromide with H2, in the gas", "about": "Each species is calculated as one uncharged molecule in vacuum, in its lowest form found, whatever its form in a real solid, liquid or vapour. Molecules are chosen to fill series, and some have never been made.", "series": ["Exchange of Br in MBr3 with H2, in the gas", "Exchange of X in IrX3 with H2, in the gas", "Exchange of Br in IrBr3 with a co-reactant, in the gas"], "method": {"program": "The DFT code, in Gaussian basis sets, with all electrons and scalar relativity (X2C).", "structures": "Shapes, conformers and spins were searched with the learned potential OrbMol-v2. The lowest few of each spin were then relaxed in PBE0-D3(BJ), which also gave the harmonic vibrations. That used x2c-TZVPPall on C and H, and the energies' basis on other atoms.", "energies": "Single points on those structures, each with a search for lower electronic states, in x2c-TZVPPall (quadruple zeta from K on) with added diffuse functions, and with no counterpoise correction. Open shells are unrestricted, and so is a singlet where that lowers it. Each species has the spin that is lowest in ωB97M-V, which is the main method. ωB97M(2) is a double hybrid. Its second-order term can fail badly for a partly filled d shell, above all in the first row.", "CCSD(T)": "On restricted Hartree–Fock orbitals, in x2c-TZVPPall, plus MP2's change on going to x2c-QZVPPall with added diffuse functions. Hf to Hg instead have cc-pwCVTZ-PP and cc-pwCVQZ-PP, with core potentials. The valence is correlated, with any shells just under it, and the rest is frozen. It isn't extrapolated to a complete basis. Where CCSD(T)'s reference wasn't Hartree–Fock's lowest determinant, both runs of MP2 kept that reference, by maximum overlap. ", "thermal_terms": "An ideal gas at 1 bar, of rigid rotors with PBE0-D3(BJ)'s unscaled harmonic vibrations. The entropy of modes under about 100 cm⁻¹ is damped by Grimme's formula. Only one conformer counts, so entropies and free energies of floppy molecules are rough. All the methods share these terms, and the spin–orbit shift.", "charges_and_bond_orders": "Intrinsic charges and spin populations come from the DFT code's own form of intrinsic atomic orbitals, and bond orders are Wiberg–Mayer indices in similar orbitals.", "spin_orbit_coupling": "Its shift is that of self-consistent two-component PBE0, in a triple-zeta basis with spin–orbit core potentials on heavy atoms. A light degenerate radical has its first-order lowering instead, and a free F, Cl or Br atom has its hydride's shift plus that lowering (an atom's from the DFT code's built-in PBE atom)."}, "check_against_measurements": "This reaction counts as unchecked, as the check had too few cases like it. On 30 measured exchange enthalpies (nearly all the mean, per ligand, of replacing all of a centre's halides, methyls or hydrides with HF or water), ωB97M-V is off by a mean of 5 kJ/mol (11%), and passes the marks that were set beforehand.", "check_of_the_search": "Of 139 random reactions that were searched again, with 2.5 times the effort and other random starts, 0 of 263 species and 2 of 32 saddles came out over 4 kJ/mol lower. The largest fall in a barrier was 41 kJ/mol (13%). The reaction enthalpies moved by a mean of 0.1 kJ/mol (0.04%). That leaves out 1 whose repeat hadn't ended.", "doubts": ["Some of these results are doubtful; see the notes after them."], "products_less_reactants": {"enthalpy_at_298_K_kJ_per_mol": {"ωB97M-V": -9.6, "PBE0-D3(BJ)": -2.0, "r²SCAN-D4": 6.3, "ωB97M(2)": 1.4, "CCSD(T)": -8.0}, "agreement": "The 5 values disagree on its sign. They span 16 kJ/mol, or 165% of ωB97M-V's.", "its_parts_kJ_per_mol": {"ωB97M-V electronic energy": -14.2, "spin–orbit shift": 2.2, "PBE0-D3(BJ) zero-point energy": 5.3, "heating to 298 K": -2.8}, "PBE0-D3(BJ)_entropy_at_298_K_J_per_mol_K": 27, "ωB97M-V_Gibbs_energy_at_1_bar_kJ_per_mol": {"298 K": -18, "500 K": -23, "700 K": -29}, "D3(BJ)_dispersion's_part_of_PBE0's_value_kJ_per_mol": 5.5}, "barrier": {"path": "One step, in the reactant's spin, in which one molecule of the co-reactant binds to the centre, and passes a hydrogen to the leaving ligand's donor atom. No other mechanism was searched, and one may be faster. Oxidative addition followed by reductive elimination, a common path on a centre with d electrons to spare, wasn't searched.", "no_result": "In 48 tries the learned potential OrbMol-v2 found no saddle point that joins these reactants and products. That doesn't show that there is none."}, "species": [{"species": "IrBr3", "name": "iridium tribromide", "formula": "Br3Ir", "spin": "triplet", "⟨S²⟩_in_ωB97M-V": 2.018, "spins_tried": ["singlet", "triplet", "quintet"], "electronic_energies_of_other_low_spins_over_this_one_kJ_per_mol": {"singlet": {"ωB97M-V": 18.6, "PBE0-D3(BJ)": 19.7, "r²SCAN-D4": 20.4, "ωB97M(2)": 8.2}, "quintet": {"ωB97M-V": 27.7, "PBE0-D3(BJ)": 26.5, "r²SCAN-D4": 23.5, "ωB97M(2)": 39.5}}, "starts_relaxed": {"by the learned potential": 54, "by DFT, until clearly higher": 15}, "in_PBE0-D3(BJ)": {"bonds_to_the_centre": [{"ligand": "Br", "count": 3, "distances_Å": {"Ir–Br": 2.311}, "bond_order": 0.98, "relaxed_force_constant_N_per_m": 269, "ligand's_intrinsic_charge_e": -0.15}], "angles_degrees": {"Br–Ir–Br": [104, 152]}, "centre's_charge_e": {"intrinsic": 0.62, "Bader": 0.69}, "centre's_intrinsic_spin_population": 1.35, "dipole_moment_D": 0.68, "highest_filled_level_eV": -7.28, "orbital_gap_eV": 2.72, "zero_point_energy_kJ_per_mol": 6.2, "entropy_at_298_K_J_per_mol_K": 382, "strongest_harmonic_infrared_bands_[cm⁻¹,km/mol]": [[253, 2], [286, 9], [297, 66]], "atoms_Å": "Ir 0.000 0.000 0.000; Br -2.226 -0.618 -0.037; Br 0.649 -0.350 2.186; Br 0.443 0.654 -2.167"}}, {"species": "H2", "name": "hydrogen", "formula": "H2", "smiles": "[H][H]", "spin": "singlet"}, {"species": "IrHBr2", "name": "dibromohydridoiridium", "formula": "HBr2Ir", "spin": "triplet", "⟨S²⟩_in_ωB97M-V": 2.013, "spins_tried": ["singlet", "triplet", "quintet"], "electronic_energies_of_other_low_spins_over_this_one_kJ_per_mol": {"broken-symmetry singlet (a mixture of spins, with ⟨S²⟩ = 0.88 in ωB97M-V)": {"ωB97M-V": 21.0, "PBE0-D3(BJ)": 20.5, "r²SCAN-D4": 19.4, "ωB97M(2)": 18.4}}, "starts_relaxed": {"by the learned potential": 42, "by DFT, until clearly higher": 16}, "in_PBE0-D3(BJ)": {"bonds_to_the_centre": [{"ligand": "H", "count": 1, "distances_Å": {"Ir–H": 1.537}, "bond_order": 0.88, "relaxed_force_constant_N_per_m": 346, "ligand's_intrinsic_charge_e": 0.03}, {"ligand": "Br", "count": 2, "distances_Å": {"Ir–Br": 2.298}, "bond_order": 0.93, "relaxed_force_constant_N_per_m": 272, "ligand's_intrinsic_charge_e": -0.25}], "angles_degrees": {"Br–Ir–Br": [171], "Br–Ir–H": [94]}, "centre's_charge_e": {"intrinsic": 0.47, "Bader": 0.54}, "centre's_intrinsic_spin_population": 1.43, "dipole_moment_D": 0.23, "highest_filled_level_eV": -7.4, "orbital_gap_eV": 2.8, "zero_point_energy_kJ_per_mol": 22.0, "entropy_at_298_K_J_per_mol_K": 340, "strongest_harmonic_infrared_bands_[cm⁻¹,km/mol]": [[307, 66], [530, 5], [2425, 4]], "atoms_Å": "Ir 0.000 0.000 0.000; H -0.339 -0.080 -1.497; Br 1.647 1.578 -0.279; Br -1.571 -1.559 0.617"}}, {"species": "HBr", "name": "hydrogen bromide", "formula": "HBr", "smiles": "Br", "spin": "singlet"}], "notes_on_the_results": {"doubts": ["In ωB97M-V the singlet of IrBr3 is only 19 kJ/mol higher, which is too little to be sure of its spin.", "The DFT code warned of IrBr3 in CCSD(T) (reference not lowest), so that method's value is less sure.", "The DFT code warned of IrHBr2 in CCSD(T) (reference not lowest), so that method's value is less sure."]}, "run_times": ["search over shapes, conformers and spins, with the learned potential OrbMol-v2, 4 runs (2 to 4 atoms): 10 to 29 s each on 4 vCPUs (AMD EPYC).", "PBE0-D3(BJ) relaxations and vibrations, in the DFT code, 4 runs (2 to 4 atoms): 3 to 11,119 s each on 4 vCPUs (AMD EPYC).", "single points in four functionals, with PBE0's charges and bond orders, in the DFT code, 7 runs (2 to 4 atoms): 10 to 604 s each on 4 vCPUs (AMD EPYC).", "PBE0 single points without and with spin–orbit coupling, in the DFT code, 4 runs (2 to 4 atoms): 3 to 108 s each on 4 vCPUs (AMD EPYC).", "CCSD(T) in a triple-zeta basis, and MP2 in a quadruple-zeta one, in the DFT code, 4 runs (4 atoms): 235 to 2,771 s each on 16 vCPUs (AMD EPYC, Intel Xeon).", "CCSD(T) in a triple-zeta basis, and MP2 in a quadruple-zeta one, in the DFT code, 2 runs (2 atoms): 3 s each on 4 vCPUs (AMD EPYC).", "search for the saddle point, with the learned potential OrbMol-v2 (6 atoms): 148 s on 4 vCPUs (Intel Xeon)."]}